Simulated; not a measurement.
{"formula": "AgInSe2", "space_group": "I-42d", "property": "a calculation that gave no result", "of": "the paramagnet's gap, local moments and mass enhancement, from its d electrons' repulsion", "method": {"name": "DFT+DMFT, starting from the crystal as relaxed in r²SCAN+rVV10", "program": "Quantum ESPRESSO 7.5", "settings": {"double_counting": "fixed", "bands": "pbesol", "kelvin": 600, "anion_u": true}, "in_general": "Dynamical mean-field theory solves open d shells' density–density repulsion by quantum Monte Carlo, without magnetic order, spin–orbit coupling or correlations between atoms. It starts from DFT, with a fixed U lowering anions' p levels. U is from linear response (±0.5 eV), and J 70% of the atom's. Gaps are mostly within 1 eV of measurement (Fe₂O₃'s is nearly doubled), γ within about threefold. Some Mott insulators stay metallic. This calculation starts from PBEsol's bands. In our tests its gaps on r²SCAN's and PBEsol's bands differed by up to about 0.8 eV, either way. On r²SCAN's its γ was lower in 9 of 10 metals, typically by 15%, and so further below measurement in 8. On r²SCAN's bands over a third of the high-spin oxides of Mn, Fe and Co didn't settle, and so got no values. On PBEsol's, the fluoride MnF₂'s gap is 2 to 4 eV too narrow. Quantum ESPRESSO gives the bands and U. TRIQS gives the orbitals and lattice sums, and w2dynamics the Monte Carlo, which TRIQS repeats. Our own scripts run the loop, fit the self-energy, and derive gaps, masses and γ."}, "notes": ["Its times may leave out other runs that it had begun."], "structure": {"cell": {"a": 6.124, "c": 11.774}, "sites": [["Ag", "4a", 0, 0, 0], ["In", "4b", 0, 0, 0.5], ["Se", "8d", 0.2556, 0.25, 0.125]], "relaxed_in": "r²SCAN+rVV10", "starting_structure": "a measured one from the Crystallography Open Database"}, "notes_on_the_results": {"notes": ["In PBEsol without spin, the d shell of Ag has under 0.25 states in the nearest 1.5 eV of the filled bands or of the empty ones. That is this method's cut-off, so it finds no open shell to correlate."]}, "run_times": {"this_calculation": ["Quantum ESPRESSO, PBEsol ground state with its orbital projections (8 atoms): 13 s on 16 vCPUs (Intel Xeon)."]}}